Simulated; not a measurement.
{"formula": "CaLaGaO4", "space_group": "Pnma", "property": "band gap under pressure", "method": {"name": "r²SCAN, from cells of slightly less and more volume with the shape and atoms relaxed, at 0 K", "program": "dft", "known_error": "In our tests of r²SCAN on nine mostly stiff crystals without moments, the gap's dE/d ln V was on average 1.0 eV from the measured one and its dE/dP 7 meV per GPa, though a soft crystal's error per GPa can be many times that."}, "notes": ["The remaining notes are on the crystal's structure and ground state.", "A measured crystal that otherwise matches it is reported with a distortion to a lower symmetry, which the calculated one lacks.", "The gap in r²SCAN is typically 20 to 30% too narrow, by our tests."], "caution": "The crystal's structure or ground state is in some doubt; see the notes after the results.", "structure": {"cell": {"a": 11.805, "b": 6.864, "c": 5.343}, "sites": [["Ca", "4a", 0, 0, 0], ["La", "4c", 0.2201, 0.25, 0.4874], ["Ga", "4c", 0.4107, 0.25, 0.9315], ["O", "4c", 0.0521, 0.25, 0.7263], ["O", "4c", 0.4098, 0.25, 0.271], ["O", "8d", 0.1611, 0.54, 0.2704]], "relaxed_in": "r²SCAN", "starting_structure": "a measured one from the Crystallography Open Database"}, "values": {"gap_slope_with_pressure_meV_per_GPa": 31.9, "gap_slope_with_log_volume_eV": -3.65, "least_direct_gap_slope_with_log_volume_eV": -2.54, "hydrostatic_bulk_modulus_GPa": 114}, "ground_state": {"method": "r²SCAN", "program": "dft", "energy_above_hull_meV_per_atom": 0, "band_gap_eV": 4.07, "magnetic_order": "none"}, "notes_on_the_results": {"notes": ["With 2% less and more volume (steps of 0.02 in ln V), and the shape and atoms relaxed, the pressure changes by +2.37 and −2.20 GPa, which is a bulk modulus of 114 GPa. Each 1% of volume changes a by 0.43%, b by 0.27% and c by 0.30%.", "The r²SCAN gap changes by +73 meV when squeezed and by −73 meV when stretched, so dE/d ln V is −3.65 eV and dE/dP is 31.9 meV per GPa.", "The least direct gap changes by +49 meV when squeezed and by −53 meV when stretched, so its dE/d ln V is −2.54 eV and its dE/dP is 22.2 meV per GPa.", "The remaining notes are on the crystal's structure and ground state.", "The crystal's relaxation began in space group Pna2_1 with 28 atoms in the primitive cell, and ended within 0.03 Å of the higher symmetry of space group Pnma.", "Learned potentials relaxed some other structures of this formula and put them higher, and DFT didn't calculate them, so one may still be lower."]}, "run_times": {"this_property": ["r²SCAN relaxation in a fixed cell, 8 runs (28 atoms, 108 k-points): from 22 s (2 steps) to 73 s (5 steps) on 16 vCPUs (AMD EPYC), summing to 6.4 min.", "r²SCAN single point with band energies, 3 runs (28 atoms, 24 k-points, bands at 29 k-points): 12 to 33 s each on 16 vCPUs (AMD EPYC), summing to 64 s.", "Together these used 2.0 vCPU-hours."]}}